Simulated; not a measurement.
{"formula": "Ba4Ta2WO12", "space_group": "R3m", "property": "dielectric response", "method": {"name": "r²SCAN perturbation theory, at 0 K", "program": "dft", "known_error": "In our tests against measurements, in r²SCAN, electronic permittivities under 5, in transition metals' compounds, were typically 10% off (4 crystals), and static ones over 40 were from 6 to 130% too high, the largest worst (8, mostly measured at room temperature)."}, "notes": ["The indices and the reflectance, at normal incidence, hold well below the gap and above the vibrations, and the polarisability is by Clausius and Mossotti's relation. A single permittivity is a mean over directions, and the single index and the reflectance follow from the mean electronic permittivity. The principal indices are listed lowest first, and the birefringence is their spread.", "Tensors have x along a and y in the plane of a and b, and a Born tensor is that of the atom at its site's listed position, with a row for each direction of the field. An element's sites are numbered in the structure's order.", "The listed frequencies are harmonic, at Γ and transverse, with each degenerate set given once. Stability away from Γ wasn't calculated.", "The static permittivity is for a cell that keeps its shape, so it leaves out any part from a piezoelectric strain.", "The values leave out spin–orbit coupling.", "The remaining notes are on the crystal's structure and ground state.", "In a wide-gap oxide of Ti, V, Nb, Ta, Mo or W, the gap in r²SCAN is typically 0 to 15% below the measured edge of absorption, by our tests.", "With spin–orbit coupling a gap in r²SCAN is usually too narrow, so it needn't be nearer the real one than the gap without."], "caution": "Some of these results are doubtful; see the notes after them.", "values": {"static_permittivity": 53.8, "electronic_permittivity": 4.44, "ionic_permittivity": 49.3, "refractive_index": 2.11, "principal_refractive_indices": [2.032, 2.143, 2.143], "birefringence": 0.111, "reflectance_below_the_gap": 0.127, "electronic_polarisability_Å3_per_formula_unit": 34.6, "static_permittivity_tensor": [[70.5, 0, 0], [0, 70.5, 0], [0, 0, 20.4]], "electronic_permittivity_tensor": [[4.59, 0, 0], [0, 4.59, 0], [0, 0, 4.13]], "born_charges_e": [{"site": "Ba1", "mean": 2.71, "tensor": [[2.88, 0, 0], [0, 2.88, 0], [0, 0, 2.38]]}, {"site": "Ba2", "mean": 3.09, "tensor": [[2.87, 0, 0], [0, 2.87, 0], [0, 0, 3.53]]}, {"site": "Ba3", "mean": 3.07, "tensor": [[2.98, 0, 0], [0, 2.98, 0], [0, 0, 3.25]]}, {"site": "Ba4", "mean": 2.7, "tensor": [[3.03, 0, 0], [0, 3.03, 0], [0, 0, 2.04]]}, {"site": "Ta1", "mean": 7.22, "tensor": [[7.76, 0, 0], [0, 7.76, 0], [0, 0, 6.14]]}, {"site": "Ta2", "mean": 5.86, "tensor": [[6.31, 0, 0], [0, 6.31, 0], [0, 0, 4.95]]}, {"site": "W", "mean": 6.71, "tensor": [[7.25, 0, 0], [0, 7.25, 0], [0, 0, 5.62]]}, {"site": "O1", "mean": -2.44, "tensor": [[-2.94, 0.68, -0.65], [0.68, -2.15, 0.38], [-0.73, 0.42, -2.22]]}, {"site": "O2", "mean": -2.81, "tensor": [[-3.49, 0.92, -1.31], [0.92, -2.42, 0.76], [-1.12, 0.65, -2.54]]}, {"site": "O3", "mean": -2.92, "tensor": [[-3.74, 1.08, -1.55], [1.08, -2.49, 0.9], [-1.25, 0.72, -2.54]]}, {"site": "O4", "mean": -2.28, "tensor": [[-2.84, 0.73, -0.66], [0.73, -2.0, 0.38], [-0.91, 0.52, -2.0]]}], "infrared_active_frequencies_cm-1": [77, 89, 92, 104, 112, 116, 118, 125, 135, 142, 149, 157, 171, 205, 237, 270, 287, 315, 324, 390, 421, 425, 426, 437, 517, 545, 572, 677, 730, 780, 854, 880], "permittivity_that_each_adds": [14.1, 2.44, 1.41, 1.82, 0.05, 0.1, 0.0, 17.3, 0.39, 0.89, 0.01, 0.02, 7.08, 0.03, 0.39, 0.02, 0.37, 1.54, 0.01, 0.01, 0.01, 0.01, 0.0, 0.0, 0.31, 0.23, 0.47, 0.15, 0.21, 0.0, 0.01, 0.01], "other_optical_frequencies_cm-1": [90, 152, 234, 289], "highest_polar_longitudinal_frequency_cm-1": 885}, "structure": {"cell": {"a": 5.779, "c": 28.181}, "sites": [["Ba", "3a", 0, 0, 0], ["Ba", "3a", 0, 0, 0.1505], ["Ba", "3a", 0, 0, 0.4218], ["Ba", "3a", 0, 0, 0.5782], ["Ta", "3a", 0, 0, 0.2883], ["Ta", "3a", 0, 0, 0.7105], ["W", "3a", 0, 0, 0.8671], ["O", "9b", 0.1634, 0.8366, 0.7418], ["O", "9b", 0.1639, 0.8361, 0.3269], ["O", "9b", 0.1654, 0.8346, 0.9137], ["O", "9b", 0.1754, 0.8246, 0.5026]], "relaxed_in": "r²SCAN", "starting_structure": "a guess, made by putting other elements into another crystal's structure, and relaxing or resizing it with learned potentials"}, "ground_state": {"method": "r²SCAN", "program": "dft", "energy_above_hull_meV_per_atom": 0, "magnetic_order": "none"}, "notes_on_the_results": {"notes": ["The k-mesh may be coarse for the vibrations. It wasn't refined further, since a small error in their forces would change the static permittivity by under 4%.", "Of the 49.3 that the ions add to the mean permittivity, 17.3 comes from the vibration at 125 cm⁻¹ (kinetic energy 63% O and 25% Ba), 14.1 from that at 77 cm⁻¹ (72% Ba and 18% O) and 7.08 from that at 171 cm⁻¹ (56% O and 41% Ta). The polar vibrations' mean frequency, weighted by what each adds and taken over inverse squares, is 105 cm⁻¹.", "The lowest optical vibration's kinetic energy is 72% Ba and 18% O, and the highest one's 98% O."]}, "run_times": {"this_property": ["r²SCAN DFPT Γ-point phonons, permittivity and Born charges with their ground state (19 atoms, 32 k-points, further k-points of its own for the field's response): 31 s on 16 vCPUs (AMD EPYC)."]}}